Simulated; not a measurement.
{"formula": "TaON", "space_group": "P2_1/c", "property": "point defect", "of": {"defect": "Ta vacancy"}, "method": {"name": "r²SCAN supercell at one k-point, searched from several starting structures in PBEsol, corrected for its size, and set against HSE06's band edges, with the energies of the states that are stable or nearly so from a larger supercell of 192 atoms", "program": "VASP 6.6.1, with our DFT code for the band edges and the permittivity, and pydefect 0.10.1 for the correction", "known_error": "This sort of defect wasn't checked systematically, but donors' levels deeper than 0.1 eV were 0.4 eV from measured ones on average, and anion vacancies' 0.6 eV; formation energies were 0.5 eV off for Schottky and Frenkel pairs, nearly all in halides, and a like calculation of neutral oxygen vacancies was 0.8 eV off; those tests had no larger supercell."}, "notes": ["Charges from +3 to −5 were calculated, in a supercell of 96 atoms whose images lie 10.4 Å apart. There, at one mean-value k-point, away from Γ, VASP relaxed 88 defect structures with PBEsol, and then, with r²SCAN, the best at each charge that the defect held. A relaxation stops, often at its first step in the second functional, once it is predicted to gain under 4 meV more in the first or 8 meV in the second, and that gain is counted. One that runs out of steps may have up to 50 meV left. The size correction (after Kumagai and Oba) uses a static permittivity of 19 to 33 by axis.", "N₂ and O₂ are taken as no richer than at 1000 K and 1 bar, and all else is at 0 K.", "The remaining notes are on the crystal's structure and ground state.", "The gap in r²SCAN is typically 20 to 30% too narrow, by our tests."], "caution": "Some of these results are doubtful; see the notes after them.", "values": {"host_band_gap_eV": 3.12, "stable_charges": [3, 1, -4, -5], "transition_levels": [{"charges": "+3/+1", "above_valence_band_eV": 1.39, "below_conduction_band_eV": 1.73}, {"charges": "+1/-4", "above_valence_band_eV": 1.96, "below_conduction_band_eV": 1.16}, {"charges": "-4/-5", "above_valence_band_eV": 2.02, "below_conduction_band_eV": 1.1}], "formation_energy_with_fermi_level_at_valence_band_top_eV": {"+3": 4.21, "+2": 6.37, "+1": 7.0, "0": 9.24, "-1": 11.18, "-2": 13.03, "-3": 15.26, "-4": 16.8, "-5": 18.83}, "formation_energy_with_fermi_level_in_mid_gap_eV": 8.56, "growth_for_these_energies": {"favours_the_defect": "most", "chemical_potentials_from_elements_at_0_K_eV": {"Ta": -1.97}, "in_equilibrium_with": ["N₂ gas at 1000 K and 1 bar", "solid Ta₂O₅ (structure by analogy)"]}, "opposite_growth": {"chemical_potentials_from_elements_at_0_K_eV": {"Ta": -1.26}, "in_equilibrium_with": ["solid Ta₂O₅ (structure by analogy)", "solid TaN from the Materials Project"], "adds_to_formation_energy_eV": 0.71}, "unpaired_electrons": {"+3": 0, "+1": 0, "-4": 1, "-5": 0}, "capture_of_a_carrier": {"charge_before": -3, "captures": "electron", "zero_phonon_line_eV": 1.58, "relaxation_energy_eV": 0.59, "mean_phonon_energy_meV": 52, "huang_rhys_factor": 11.4, "classical_barrier_to_nonradiative_capture_eV": 0.42, "emission_peak_if_radiative_eV": 0.99, "emission_width_at_300_K_eV": 0.47}}, "structure": {"cell": {"a": 4.972, "b": 5.035, "c": 5.186, "beta": 99.64}, "sites": [["Ta", "4e", 0.207, 0.0453, 0.2839], ["O", "4e", 0.4378, 0.1742, 0.653], ["N", "4e", 0.0557, 0.744, 0.5211]], "relaxed_in": "r²SCAN", "starting_structure": "a measured one from the Crystallography Open Database"}, "ground_state": {"method": "r²SCAN", "program": "our DFT code", "energy_above_hull_meV_per_atom": 0, "magnetic_order": "none"}, "notes_on_the_results": {"notes": ["Aligned by the mean electrostatic potential, HSE06's valence-band top lies 0.54 eV below r²SCAN's, and its conduction-band bottom 0.26 eV above r²SCAN's, whose gap is 2.33 eV with the supercell's settings. These values leave out spin–orbit coupling, which hardly changes the ground state's gap. Unless it is said below, a deep level stays put while those edges move, so its depth changes by that edge's shift.", "With r²SCAN, VASP also relaxed the states that are stable or nearly so in a larger supercell, of 192 atoms whose images lie 13.1 Å apart, and corrected them likewise. That changed their energies by −0.28 eV at +3, +0.14 eV at +2, +0.13 eV at +1, +0.07 eV at 0, +0.06 eV at −1, +0.04 eV at −2, +0.14 eV at −3, +0.14 eV at −4 and +0.18 eV at −5. The results include those changes, while the structures, the relaxation that follows a capture and any other state's energy are the first cell's. Counting from the valence-band top, the first cell alone gave (+3/+1) at 1.19 eV; (+1/−4) at 1.96 eV; (−4/−5) at 1.99 eV. A still larger cell might move (+3/+1) and the formation energy by up to as much again, either way.", "The level (+3/+1) takes more than one electron at once (negative U), and there the charge +2 lies 0.76 eV higher. The level (+1/−4) takes more than one electron at once (negative U), and there the charge 0 lies 0.28 eV higher, −1 lies 0.26 eV higher, −2 lies 0.15 eV higher and −3 lies 0.41 eV higher.", "At a charge of −5, its 3 nearest O (at first 2.01 to 2.16 Å away) move about 0.15 Å outwards, and its 4 nearest N (at first 2.05 to 2.17 Å away) move about 0.2 Å outwards. At a charge of −4, with one unpaired electron and 43% of the atoms' spin on one N, its 3 nearest O (at first 2.01 to 2.16 Å away) move about 0.15 Å outwards, and its 4 nearest N (at first 2.05 to 2.17 Å away) move about 0.15 Å outwards. At a charge of +1, one N atom nearby moves 1.9 Å, and then has 2 N at 1.26 to 1.35 Å. At a charge of +3, one N atom nearby moves 2.1 Å, into the empty site, and then has 3 N at 1.28 to 1.35 Å.", "At a charge of −1 it or the atoms near it can rearrange, but the best such structure that was found misses being stable by 0.26 eV where it comes nearest: one N atom nearby moves 1.1 Å, and then has 1 N at 1.24 Å.", "At a charge of −3 the defect can capture an electron from the conduction-band bottom, which frees 1.58 eV. The atoms then move, by 2.1 amu^½ Å in mass-weighted distance, and give 0.59 eV to phonons, so the emission peaks at 0.99 eV. Of that relaxation, 0.21 eV is the correction for the cell's size, mostly for the ions' polarisation beyond it. The motion and its forces are only those within the cell. By the forces that set off that motion, the phonons' mean energy is 52 meV, and so the Huang–Rhys factor is 11. That makes the band 0.41 eV wide at half its height in the cold, and 0.47 eV at 300 K. The two states' parabolas cross 0.42 eV up, which is the classical barrier to capture without light. Any error in HSE06's gap passes into these energies. This capture is at the level (−3/−4), 1.55 eV above the valence-band top and 1.58 eV below the conduction-band bottom. That isn't among the levels above, since the state at a charge of −3 misses being stable by 0.41 eV where it comes nearest. In that state, with two unpaired electrons and 64% of the atoms' spin on three N, its 3 nearest O (at first 2.01 to 2.16 Å away) move about 0.15 Å outwards, and its 4 nearest N (at first 2.05 to 2.17 Å away) move about 0.15 Å outwards. Stiff modes rule the phonons' mean energy, so the Huang–Rhys factor is a lower bound. In our tests in GaN, this method's emission peaks were 0.15 to 0.9 eV too low.", "At a charge of −3 or above, the vacancy's holes can bond the anions around it in many ways. So further starting structures brought those anions together, or moved one towards the empty site. The most promising new structures, if any, were also relaxed in r²SCAN, and count where it finds them clearly lower. A still lower one isn't ruled out. At a charge of −5 the correction for the cell's size is 2.6 eV. It takes the charge as a point, and hasn't been tested here at so high a charge, so what rests on that state is less sure than usual.", "The size correction reaches 2.6 eV in the first supercell, so the energy at a charge of −4 and −5 is less sure. Each charge's spin was chosen at a k-point that splits degenerate levels, and in PBEsol unless another came close there, so a higher one may be the true one. At a charge of +3 it has in effect become N on Ta's site beside a vacancy of N. No barrier to that change was calculated, so a plain vacancy may persist, with other levels. Only the nearest neighbours are listed, so longer bonds may be left out. In such a compound of Ta, HSE06's gap may be too wide as well as too narrow, and the levels' depths err with it. The edges' error also passes into the formation energies of charged states, and of those with a shallow or localised carrier.", "The remaining notes are on the crystal's structure and ground state.", "Only estimates put some other structures of this formula higher, so one may still be lower. They rest partly on a stored DFT result in ABINIT's r²SCAN, shifted by a fit to the scale of our DFT code's r²SCAN, and partly on a structure that a learned potential relaxed, and DFT didn't."]}, "run_times": {"this_property": ["Our DFT code, r²SCAN single point (12 atoms, 80 k-points): 8 s on 4 vCPUs (AMD EPYC).", "Our DFT code, HSE06 single point with band energies (12 atoms, 80 k-points, bands at 5 k-points): 49 s on 16 vCPUs (AMD EPYC).", "Our DFT code, r²SCAN single point with band energies (12 atoms, 160 k-points, bands at 4 k-points): 14 s on 4 vCPUs (AMD EPYC).", "Our DFT code, r²SCAN DFPT Γ-point phonons, permittivity and Born charges with their ground state (12 atoms, 120 k-points, further k-points of its own for the field's response): 18 s on 16 vCPUs (AMD EPYC).", "pydefect, finite-size charge corrections, 111 runs: 2 to 3 s each on 4 vCPUs, summing to 5.1 min.", "Its runs, timed or not, include those on the perfect crystal, and any on an element, but not those behind its hull of competing phases."]}}